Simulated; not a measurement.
{"formula": "Sr9Cr5O18", "space_group": "Cmc2_1", "property": "magnetic ground state among collinear orders", "method": {"name": "r²SCAN+U (U = 1 eV on Cr)", "program": "dft", "known_error": "On oxides and halides with a U in our tests, it told rightly whether a magnet has a net moment or is an antiferromagnet in 158 of 184, missed measured ordered moments by 0.3 μB on average, and gave an order to 10 of 11 that really have none. Its competing phases and elements may have used any of our builds. Put on one zero, their energies agreed within 0.13 meV per atom in nine of ten, but about one magnetic run in fifty ended in another state."}, "notes": ["The moments are spins alone, and a site's is that within a sphere whose radius is about 0.4 of its atom's shortest bond.", "A label such as Cr1 counts that element's sites, in the structure's order.", "In our tests on oxides, the gap in r²SCAN with a U missed measured ones by 0.5 eV on average, and was about as often too wide as too narrow."], "caution": "Some of these results are doubtful; see the notes after them.", "structure": {"cell": {"a": 30.098, "b": 5.403, "c": 10.797}, "sites": [["Sr", "4a", 0, -0.0115, 0], ["Sr", "8b", 0.0841, 0.0057, 0.247], ["Sr", "8b", 0.0845, 0.4854, 0.0003], ["Sr", "8b", 0.2033, -0.0002, 0.748], ["Sr", "8b", 0.2059, 0.4845, 0.9976], ["Cr", "4a", 0, 0.4343, 0.7811], ["Cr", "8b", 0.1443, 0.0094, 0.4977], ["Cr", "8b", 0.1536, 0.4995, 0.7478], ["O", "4a", 0, 0.1025, 0.7589], ["O", "4a", 0, 0.4773, 0.9466], ["O", "8b", 0.0525, 0.4611, 0.2274], ["O", "8b", 0.0782, 0.0057, 0.4985], ["O", "8b", 0.145, 0.2436, 0.8686], ["O", "8b", 0.1414, 0.2728, 0.6288], ["O", "8b", 0.1412, 0.2745, 0.3671], ["O", "8b", 0.1461, 0.2444, 0.1263], ["O", "8b", 0.2117, 0.0292, 0.497], ["O", "8b", 0.2129, 0.4987, 0.7483]], "relaxed_in": "r²SCAN+U (U = 1 eV on Cr)", "starting_structure": "a calculated one from the Materials Project"}, "values": {"magnetic_order": "ferrimagnetic", "kind_of_order_is_decided_in_this_method": false, "net_moment_μB_per_formula_unit": 0.0, "site_moments_μB": {"Cr1": 1.54, "Cr2": -2.34, "Cr3": 1.55, "O10": -0.03}, "list_of_orders": [{"order": "the ground state's order (spins opposed in all of the Cr2–Cr3 pairs at 3.79 Å, all at 3.87 Å, none of the Cr1–Cr3 pairs at 4.65 Å and all of the Cr1–Cr2 pairs at 5.48 Å)", "energy_meV_per_magnetic_atom": -34}, {"order": "spins opposed in all of the Cr2–Cr3 pairs at 3.79 Å, all at 3.87 Å, half of the Cr1–Cr3 pairs at 4.65 Å and half of the Cr1–Cr2 pairs at 5.48 Å", "energy_meV_per_magnetic_atom": -34}, {"order": "spins opposed in all of the Cr2–Cr3 pairs at 3.79 Å, all at 3.87 Å, all of the Cr1–Cr3 pairs at 4.65 Å and none of the Cr1–Cr2 pairs at 5.48 Å", "energy_meV_per_magnetic_atom": -33}, {"order": "parallel spins", "energy_meV_per_magnetic_atom": 0}]}, "ground_state": {"method": "r²SCAN+U", "program": "dft", "energy_above_hull_meV_per_atom": 0}, "notes_on_the_results": {"notes": ["By their coarse meshes of k-points, the list's energies can be several meV off.", "The magnetic order is undecided, since the lowest states are too close to rank with confidence. One of them has a net moment of 2.0 μB per formula unit, and the values are for another. Spins are opposed in all of the Cr2–Cr3 pairs at 3.79 Å and in all at 3.87 Å. The pairs that O bridges at over 140° are Cr–O–Cr at 3.79 Å (165 to 166°) and 3.87 Å (172 to 174°), all opposed.", "This is the lowest state found from 84 collinear starts. The list's distances and energies, per Cr, are from rougher runs with fewer k-points, on one structure close to the final one. With the two compared states relaxed and with the full k-points, this state lies 29 meV per Cr below parallel spins. The list leaves out further states, from −17.4 up.", "The electrons with a U may settle in several states, and this is the lowest that a search found in this cell."]}}